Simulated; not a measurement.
{"formula": "Hf7ZrO16", "space_group": "P1", "property": "dielectric response", "method": {"name": "r²SCAN perturbation theory, at 0 K", "program": "dft", "known_error": "In our tests against measurements, in r²SCAN, electronic permittivities under 5, in transition metals' compounds, were typically 10% off (4 crystals), and static ones from 20 to 40 were 16% off (20, mostly measured at room temperature)."}, "notes": ["The indices and the reflectance, at normal incidence, hold well below the gap and above the vibrations, and the polarisability is by Clausius and Mossotti's relation. A single permittivity is a mean over directions, and the single index and the reflectance follow from the mean electronic permittivity. The principal indices are listed lowest first, and the birefringence is their spread.", "Tensors have x along a and y in the plane of a and b, and a Born tensor is that of the atom at its site's listed position, with a row for each direction of the field. An element's sites are numbered in the structure's order.", "The listed frequencies are harmonic, at Γ and transverse, with each degenerate set given once. Stability away from Γ wasn't calculated.", "The static permittivity is for a cell that keeps its shape, so it leaves out any part from a piezoelectric strain.", "The values leave out spin–orbit coupling.", "The remaining notes are on the crystal's structure and ground state.", "The gap in r²SCAN is typically 20 to 30% too narrow, by our tests."], "caution": "Some of these results are doubtful; see the notes after them.", "structure": {"cell": {"a": 7.137, "b": 7.146, "c": 7.276, "alpha": 119.25, "beta": 119.16, "gamma": 90.33}, "sites": [["Hf", "1a", 0, 0, 0], ["Hf", "1a", 0.0167, 0.0165, 0.4999], ["Hf", "1a", 0.0326, 0.5323, 0.5653], ["Hf", "1a", 0.0493, 0.5493, 0.065], ["Hf", "1a", 0.4997, 0.4991, 0.0001], ["Hf", "1a", 0.5324, 0.0313, 0.5646], ["Hf", "1a", 0.5497, 0.0486, 0.0646], ["Zr", "1a", 0.5174, 0.5161, 0.5013], ["O", "1a", 0.0004, 0.8604, 0.6645], ["O", "1a", 0.1216, 0.3709, 0.7642], ["O", "1a", 0.1782, 0.928, 0.3012], ["O", "1a", 0.1861, 0.5481, 0.398], ["O", "1a", 0.3207, 0.1787, 0.1639], ["O", "1a", 0.3693, 0.7268, 0.8975], ["O", "1a", 0.389, 0.1384, 0.8005], ["O", "1a", 0.4096, 0.6602, 0.2634], ["O", "1a", 0.5011, 0.359, 0.6654], ["O", "1a", 0.6224, 0.8726, 0.7653], ["O", "1a", 0.6784, 0.4272, 0.2992], ["O", "1a", 0.6877, 0.0481, 0.3991], ["O", "1a", 0.8202, 0.6811, 0.1643], ["O", "1a", 0.8688, 0.2279, 0.8988], ["O", "1a", 0.8918, 0.6402, 0.802], ["O", "1a", 0.9104, 0.1598, 0.2646]], "relaxed_in": "r²SCAN", "starting_structure": "an ordered model of a disordered alloy, made by putting other elements into a structure from the Materials Project or the Crystallography Open Database and relaxing it with the learned potential PET-OMat"}, "values": {"static_permittivity": 22.1, "electronic_permittivity": 4.74, "ionic_permittivity": 17.4, "refractive_index": 2.18, "principal_refractive_indices": [2.158, 2.164, 2.212], "birefringence": 0.054, "reflectance_below_the_gap": 0.137, "electronic_polarisability_Å3_per_formula_unit": 35.5, "static_permittivity_tensor": [[23.4, 0.8, -0.1], [0.8, 23.5, 0], [-0.1, 0, 19.5]], "electronic_permittivity_tensor": [[4.78, 0.11, 0], [0.11, 4.79, 0], [0, 0, 4.66]], "born_charges_e": [{"site": "Hf1", "mean": 5.22, "tensor": [[5.45, 0.27, -0.25], [0.23, 5.06, -0.18], [0.08, 0, 5.16]]}, {"site": "Hf2", "mean": 5.21, "tensor": [[5.06, 0.18, 0.21], [0.26, 5.43, 0.27], [0.03, -0.03, 5.13]]}, {"site": "Hf3", "mean": 5.22, "tensor": [[5.5, 0.27, 0.25], [0.17, 5.05, 0.21], [-0.02, 0.04, 5.11]]}, {"site": "Hf4", "mean": 5.22, "tensor": [[5.04, 0.15, -0.17], [0.25, 5.44, -0.29], [-0.03, -0.01, 5.17]]}, {"site": "Hf5", "mean": 5.23, "tensor": [[5.44, 0.28, -0.29], [0.23, 5.05, -0.28], [0, -0.04, 5.18]]}, {"site": "Hf6", "mean": 5.22, "tensor": [[5.41, 0.28, 0.27], [0.16, 5.15, 0.22], [-0.01, 0.01, 5.1]]}, {"site": "Hf7", "mean": 5.22, "tensor": [[5.05, 0.15, -0.22], [0.21, 5.43, -0.25], [-0.08, 0.03, 5.17]]}, {"site": "Zr", "mean": 5.31, "tensor": [[5.12, 0.19, 0.18], [0.27, 5.58, 0.26], [0, -0.02, 5.22]]}, {"site": "O1", "mean": -2.64, "tensor": [[-2.04, -0.25, 0.74], [-0.19, -3.41, 0.3], [0.84, 0.45, -2.46]]}, {"site": "O2", "mean": -2.57, "tensor": [[-2.33, -0.01, 0.1], [0.02, -2.72, -0.26], [0.04, -0.28, -2.67]]}, {"site": "O3", "mean": -2.57, "tensor": [[-2.73, 0.03, -0.27], [-0.02, -2.33, 0.1], [-0.28, 0.05, -2.66]]}, {"site": "O4", "mean": -2.66, "tensor": [[-3.43, -0.2, 0.3], [-0.21, -2.04, 0.77], [0.44, 0.88, -2.49]]}, {"site": "O5", "mean": -2.65, "tensor": [[-3.41, -0.2, -0.31], [-0.25, -2.04, -0.77], [-0.47, -0.89, -2.51]]}, {"site": "O6", "mean": -2.64, "tensor": [[-2.05, -0.24, -0.73], [-0.2, -3.39, -0.31], [-0.85, -0.46, -2.48]]}, {"site": "O7", "mean": -2.58, "tensor": [[-2.32, -0.02, -0.1], [0.03, -2.74, 0.27], [-0.04, 0.29, -2.68]]}, {"site": "O8", "mean": -2.58, "tensor": [[-2.72, 0.03, 0.27], [-0.03, -2.33, -0.1], [0.29, -0.06, -2.67]]}, {"site": "O9", "mean": -2.68, "tensor": [[-2.04, -0.27, 0.77], [-0.23, -3.51, 0.36], [0.89, 0.51, -2.48]]}, {"site": "O10", "mean": -2.6, "tensor": [[-2.33, -0.03, 0.12], [0.02, -2.78, -0.3], [0.06, -0.31, -2.7]]}, {"site": "O11", "mean": -2.59, "tensor": [[-2.76, 0.02, -0.24], [-0.03, -2.33, 0.13], [-0.25, 0.06, -2.68]]}, {"site": "O12", "mean": -2.63, "tensor": [[-3.38, -0.2, 0.3], [-0.25, -2.05, 0.75], [0.45, 0.86, -2.47]]}, {"site": "O13", "mean": -2.64, "tensor": [[-3.41, -0.21, -0.31], [-0.25, -2.04, -0.73], [-0.45, -0.85, -2.47]]}, {"site": "O14", "mean": -2.64, "tensor": [[-2.03, -0.25, -0.74], [-0.2, -3.42, -0.3], [-0.86, -0.46, -2.48]]}, {"site": "O15", "mean": -2.59, "tensor": [[-2.35, -0.01, -0.11], [0.02, -2.73, 0.26], [-0.07, 0.28, -2.68]]}, {"site": "O16", "mean": -2.58, "tensor": [[-2.74, 0.03, 0.26], [-0.02, -2.32, -0.12], [0.29, -0.06, -2.67]]}], "infrared_active_frequencies_cm-1": [105, 105, 106, 111, 115, 115, 118, 120, 125, 129, 136, 142, 151, 158, 163, 220, 224, 227, 229, 232, 250, 260, 271, 277, 292, 296, 297, 300, 309, 314, 324, 326, 335, 376, 380, 383, 385, 386, 387, 393, 408, 459, 468, 470, 473, 473, 484, 486, 498, 500, 503, 505, 528, 541, 543, 545, 546, 552, 583, 595, 635, 657, 681, 695, 698, 699, 699, 701, 739], "permittivity_that_each_adds": [0.0, 0.0, 0.0, 0.01, 0.0, 0.0, 0.24, 0.01, 0.3, 0.26, 0.11, 0.06, 0.25, 0.27, 1.35, 0.0, 1.06, 0.53, 0.33, 2.05, 0.29, 0.64, 0.15, 2.05, 0.0, 0.03, 0.02, 0.03, 0.01, 0.65, 0.08, 0.04, 1.93, 0.05, 1.4, 0.29, 0.1, 0.02, 0.15, 1.74, 0.01, 0.52, 0.0, 0.01, 0.0, 0.01, 0.03, 0.03, 0.0, 0.0, 0.0, 0.0, 0.13, 0.0, 0.0, 0.0, 0.0, 0.02, 0.0, 0.03, 0.04, 0.0, 0.0, 0.0, 0.0, 0.0, 0.0, 0.0, 0.07], "other_optical_frequencies_cm-1": [], "highest_polar_longitudinal_frequency_cm-1": 789}, "ground_state": {"method": "r²SCAN", "program": "dft", "energy_above_hull_meV_per_atom": 20, "magnetic_order": "none"}, "notes_on_the_results": {"notes": ["The k-mesh may be coarse for the vibrations. It wasn't refined further, since a small error in their forces would change the static permittivity by under 4%.", "Of the 17.4 that the ions add to the mean permittivity, 2.05 comes from the vibration at 277 cm⁻¹ (kinetic energy 68% O, 16% Hf and 16% Zr), 2.05 from that at 232 cm⁻¹ (58% O and 35% Hf) and 1.93 from that at 335 cm⁻¹ (81% O and 12% Hf). The lowest vibration that adds 0.1 or more is at 118 cm⁻¹ (86% Hf and 12% O), and adds 0.24. The polar vibrations' mean frequency, weighted by what each adds and taken over inverse squares, is 238 cm⁻¹.", "The lowest optical vibration's kinetic energy is 97% Hf, and the highest one's 100% O."]}, "run_times": {"this_property": ["r²SCAN DFPT Γ-point phonons, permittivity and Born charges with their ground state (24 atoms, 48 k-points, 48-point k-mesh for the density and further k-points of its own for the field's response): 2.4 min on 16 vCPUs (AMD EPYC)."]}}